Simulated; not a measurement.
{"formula": "Ca5PtAu4", "space_group": "P4/mmm", "property": "Bader charges", "method": {"name": "r²SCAN, with Bader's analysis of the density", "program": "our DFT code", "known_error": "In our tests on over 100 crystals, our DFT code's and VASP's mean charges of an element differed by 0.01 e in the median, and by about 0.3 e at most, in perchlorates, where our DFT code's match a calculation with all the electrons."}, "notes": ["Sites are numbered by element in the order of the structure's list, and are given only where an element's atoms differ by 0.05 e or more.", "A Bader charge is not an oxidation state: in a salt it's usually smaller, and in an alloy it also counts how the atoms share the space.", "Our own script averages the atoms' charges, and gives any maximum of the density on a bond between two like atoms of a non-metal or metalloid to those atoms.", "Electrons between the atoms, as in an electride, count as an atom's unless the density has a maximum there.", "The values leave out spin–orbit coupling."], "values": {"mean_charges_e": {"Ca": 1.38, "Pt": -1.53, "Au": -1.35}, "charges_of_unlike_sites_e": {"Au1": -1.38, "Au2": -1.31}, "mean_basin_volumes_Å3": {"Ca": 13.5, "Pt": 31.2, "Au": 32.6}}, "structure": {"cell": {"a": 3.572, "c": 17.957}, "sites": [["Ca", "1a", 0, 0, 0], ["Ca", "2g", 0, 0, 0.2033], ["Ca", "2g", 0, 0, 0.4072], ["Pt", "1d", 0.5, 0.5, 0.5], ["Au", "2h", 0.5, 0.5, 0.1015], ["Au", "2h", 0.5, 0.5, 0.3047]], "relaxed_in": "r²SCAN", "starting_structure": "a calculated one from the Alexandria database"}, "ground_state": {"method": "r²SCAN", "program": "our DFT code", "energy_above_hull_meV_per_atom": 41, "magnetic_order": "none"}, "run_times": {"this_property": ["Our DFT code, r²SCAN single point with Bader charges (10 atoms, 392 k-points): 35 s on 4 vCPUs (AMD EPYC)."]}}